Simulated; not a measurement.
{"formula": "C9H13N5S2", "space_group": "P-1", "property": "band gap", "method": {"name": "HSE06, without phonons or spin–orbit coupling, but for the values that name the coupling", "program": "dft", "known_error": ""}, "notes": ["HSE06's band edges were sought on its k-mesh, at points where the ground state's bands lie at or near their edges, and where its own levels pointed to a narrower gap. So a place that symmetry doesn't fix is usually taken from those bands, and is only rough.", "Coordinates of k are in the reciprocal axes of the conventional cell."], "structure": {"cell": {"a": 5.807, "b": 9.292, "c": 10.934, "alpha": 89.26, "beta": 73.73, "gamma": 75.2}, "sites": [["C", "2i", 0.0314, 0.2321, 0.3378], ["C", "2i", 0.0994, 0.0767, 0.3208], ["C", "2i", 0.1273, 0.6124, 0.0715], ["C", "2i", 0.1538, 0.6906, 0.7135], ["C", "2i", 0.1666, 0.9201, 0.8015], ["C", "2i", 0.1843, 0.1491, 0.9115], ["C", "2i", 0.2594, 0.7653, 0.7829], ["C", "2i", 0.2739, 0.5984, 0.3575], ["C", "2i", 0.3495, 0.8421, 0.3841], ["H", "2i", 0.0134, 0.5519, 0.1381], ["H", "2i", 0.0595, 0.8129, 0.331], ["H", "2i", 0.1171, 0.2881, 0.3917], ["H", "2i", 0.1334, 0.8261, 0.1354], ["H", "2i", 0.1114, 0.5633, 0.3525], ["H", "2i", 0.1296, 0.582, 0.9753], ["H", "2i", 0.2176, 0.5701, 0.6977], ["H", "2i", 0.3158, 0.5802, 0.0798], ["H", "2i", 0.3242, 0.5598, 0.4436], ["H", "2i", 0.3556, 0.0533, 0.4216], ["H", "2i", 0.4011, 0.9408, 0.9075], ["H", "2i", 0.4065, 0.7075, 0.8226], ["H", "2i", 0.4302, 0.5487, 0.2745], ["N", "2i", 0.0053, 1.0038, 0.2511], ["N", "2i", 0.0328, 0.7713, 0.1], ["N", "2i", 0.2123, 0.759, 0.3576], ["N", "2i", 0.2579, -0.0002, 0.875], ["N", "2i", 0.2738, 0.9936, 0.3768], ["S", "2i", 0.368, 0.2248, 0.972], ["S", "2i", 0.3925, 0.2317, 0.5698]], "relaxed_in": "r²SCAN+rVV10", "starting_structure": "a measured one from the Crystallography Open Database"}, "values": {"band_gap_eV": 3.85, "gap_type": "indirect", "valence_top_at": "zone-boundary point k = (0, 0.5, −0.5)", "conduction_bottom_at": "zone-boundary point k = (0.5, 0.5, 0.5)", "least_direct_gap_eV": 3.91, "least_direct_gap_at": "near k = (0.18, −0.41, 0.39)", "band_gap_with_spin_orbit_eV": 3.85}, "ground_state": {"method": "r²SCAN+rVV10", "program": "dft", "energy_above_hull_meV_per_atom": 137, "band_gap_eV": 3.04, "magnetic_order": "none"}, "notes_on_the_results": {"notes": ["Spin–orbit coupling doesn't change the gap in r²SCAN on this structure, and so is taken not to change HSE06's."]}, "run_times": {"this_property": ["HSE06 single point with band energies (58 atoms, 12 k-points, bands at 5 k-points): 37 s on 16 vCPUs (Intel Xeon).", "r²SCAN single point, 2 runs (58 atoms): 14 s (24 k-points) and 36 s (84 k-points) on 16 vCPUs (Intel Xeon).", "r²SCAN single point with band energies, 3 runs (58 atoms, 24 k-points): from 15 s (bands at 15 k-points) to 34 s (bands at 59 k-points) on 16 vCPUs (Intel Xeon), summing to 77 s.", "r²SCAN+SOC single point with band energies (58 atoms, 24 k-points, with a search for the band edges over many further k-points): 35 s on 16 vCPUs (Intel Xeon).", "Together these used 53 vCPU-minutes.", "Of these, the runs added for a study of the band edges with spin–orbit coupling (methods run: r²SCAN, r²SCAN+SOC) used 43 vCPU-minutes.", "A calculation may also rest on runs that weren't added for it."]}}